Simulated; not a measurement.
{"formula": "K2Fe(SO4)2·6H2O", "space_group": "P2_1/c", "property": "effective masses", "method": {"name": "r²SCAN+U without spin–orbit coupling or phonons, as the bare bands' conductivity masses, averaged over each edge's carriers at 300 K", "program": "The DFT code and BoltzTraP2 26.3.1"}, "notes": ["A carrier's mass is the harmonic mean over directions.", "The distance to the next band is the least at one k-point, among the states within 0.1 eV of the edge.", "A density-of-states mass is that of one band with both spins which would hold as many carriers.", "The moments are held in their order, which a real crystal may have lost at 300 K. Another order, even of nearly the same energy, can halve or double a heavy mass.", "Values are capped at 50 mₑ. A heavier mass is only rough, and the interpolation's noise can make it far too light.", "These masses can depend strongly on the U, and with the same U two codes differed by a quarter in one of our tests. Real carriers in such a crystal may hop as small polarons, which are left out.", "Coordinates of k are in the reciprocal axes of the conventional cell.", "The remaining notes are on the crystal's structure and ground state.", "In our tests on oxides, the gap in r²SCAN with a U missed measured ones by 0.5 eV on average, and was about as often too wide as too narrow.", "r²SCAN+U can choose the wrong magnetic order, or give one to a crystal that really has none."], "caution": "Some of these results are doubtful; see the notes after them.", "values": {"electron_mass_mₑ": "over 50", "electron_masses_by_direction_mₑ": {"at 6° from [101]": "over 50", "along b": "over 50", "at 15° from [10−1]": "over 50"}, "electron_density_of_states_mass_mₑ": 11, "effective_density_of_conduction_states_at_300_K_per_cm3": 9.8e+20, "conduction_bottom_at": "Γ", "distance_to_the_next_conduction_band_of_its_spin_eV": 0.0, "distance_to_the_conduction_bottom_of_the_other_spin_eV": 0.01, "hole_mass_mₑ": "over 50", "hole_masses_by_direction_mₑ": {"along a": "over 50", "normal to the ab plane": "over 50", "along b": "over 50"}, "hole_density_of_states_mass_mₑ": 23, "effective_density_of_valence_states_at_300_K_per_cm3": 2.8e+21, "valence_top_at": "zone-boundary point k = (0, 0.5, 0.5)", "distance_to_the_next_valence_band_of_its_spin_eV": 0.0, "distance_to_the_valence_top_of_the_other_spin_eV": 1.35}, "structure": {"cell": {"a": 6.189, "b": 12.144, "c": 8.994, "beta": 103.89}, "sites": [["K", "4e", 0.3425, 0.1579, 0.6339], ["Fe", "2a", 0, 0, 0], ["H", "4e", -0.0781, 0.1036, 0.726], ["H", "4e", -0.0055, 0.1941, 0.8528], ["H", "4e", 0.099, 0.1245, 0.2578], ["H", "4e", 0.3377, 0.5628, 0.3939], ["H", "4e", 0.3327, 0.6471, 0.5267], ["H", "4e", 0.3262, 0.0894, 0.2234], ["S", "4e", 0.2768, 0.633, 0.0868], ["O", "4e", 0.0282, 0.1191, 0.8246], ["O", "4e", 0.0532, 0.669, 0.1017], ["O", "4e", 0.1761, 0.1162, 0.1755], ["O", "4e", 0.2583, 0.5735, 0.9413], ["O", "4e", 0.2987, 0.5703, 0.4933], ["O", "4e", 0.3801, 0.5586, 0.2157], ["O", "4e", 0.4239, 0.7306, 0.093]], "relaxed_in": "r²SCAN+U (U = 2.5 eV on Fe)", "starting_structure": "a measured one from the Crystallography Open Database"}, "ground_state": {"method": "r²SCAN+U", "program": "dft", "energy_above_hull_meV_per_atom": 0, "magnetic_order": "ferromagnetic", "kind_of_order_is_decided_in_this_method": false}, "notes_on_the_results": {"notes": ["Electrons, whose edge lies at Γ: 85 mₑ at 6° from [101], 94 along b and 100 at 15° from [10−1], with a harmonic mean of 94. Their density-of-states mass, that of one band with both spins which would hold as many carriers as all their valleys do, is 11.5 mₑ. At the edge's own wavevector, the next band of its spin lies 0.04 eV higher. Among the states within 0.1 eV of the edge, that vertical distance falls to zero. The other spin's edge lies about 0.01 eV higher.", "The valence band comes within 0.02 eV of its top at Γ too.", "Holes, whose edge lies at the zone-boundary point k = (0, 0.5, 0.5): 5000 mₑ along a, 13000 normal to the ab plane and 18000 along b, with a harmonic mean of 9100. Their band comes within 0.02 eV of that edge at Γ, where the gap counts as direct. Their density-of-states mass, that of one band with both spins which would hold as many carriers as all their valleys do, is 23.4 mₑ. Two bands of one spin meet at the edge, to within 5 meV. The other spin's edge lies about 1.35 eV lower.", "The remaining notes are on the crystal's structure and ground state.", "The magnetic order is undecided, since the lowest states are too close to rank with confidence."], "on_the_method": {"known_error": "We have no test on magnets or on bands as narrow as its electrons' and holes', whose masses depend strongly on the functional and the U, and whose real carriers often hop as small polarons."}}, "run_times": {"this_property": ["r²SCAN+U single point with band energies, 6 runs (62 atoms, 63 k-points, spin-polarised): from 62 s (bands at 32 k-points) to 3.6 min (bands at 320 k-points) on 16 vCPUs, summing to 13 min.", "BoltzTraP2, band interpolation and Boltzmann transport (62 atoms, 10 bands, 330 irreducible k-points): 9 s on 4 vCPUs (AMD EPYC).", "Together these used 3.4 vCPU-hours."]}}